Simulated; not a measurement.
{"formula": "Cu2AuIn4", "space_group": "R-3m", "property": "Mössbauer parameters", "of": {"nucleus": "197Au"}, "method": {"name": "r²SCAN", "program": "dft", "known_error": "Those of linear gold(I) were 11 to 38% too small, and those of square-planar gold(III) up to 1.9 mm/s off, most of all where the measured one is near zero."}, "notes": ["Spin–orbit coupling is left out, which can move the gradients at and beside Au and In. In our tests it moved some heavy elements' by next to nothing, and Bi's in Bi₂Se₃ by over half.", "The line was fitted to shifts from −1.47 to +2.45 mm/s, so one outside that range may be further off."], "structure": {"cell": {"a": 4.322, "c": 26.721}, "sites": [["Cu", "6c", 0, 0, 0.0974], ["Au", "3a", 0, 0, 0], ["In", "6c", 0, 0, 0.1999], ["In", "6c", 0, 0, 0.3868]], "relaxed_in": "r²SCAN", "starting_structure": "a calculated one from the Alexandria database"}, "values": {"sites": {"Au": {"isomer_shift_mm_per_s": null, "quadrupole_splitting_mm_per_s": -2.49, "Vzz_1e21_V_per_m2": -23.5, "asymmetry": 0.01, "Vzz_axis": "along c (towards a neighbouring Cu)"}}}, "ground_state": {"method": "r²SCAN", "program": "dft", "energy_above_hull_meV_per_atom": 48, "magnetic_order": "none"}, "notes_on_the_results": {"notes": ["The parameters are for atoms at rest. Velocities are for the γ ray of 77.3 keV. The splitting has the sign of eQVzz, for the ground level's tabulated quadrupole moment Q of +547 mb (Stone, IAEA, INDC(NDS)-0833, 2021).", "At Au the isomer shift comes out as +3.60 mm/s.", "By Löwdin's projections in the DFT code, Au's d orbitals hold 9.64 electrons, and dxy + dx²−y² − (dxz + dyz)/2 − dz² is +0.01, with z along the axis of Vzz. These counts move charge from anions to cations, so they compare only between sites with like neighbours, and to about 0.03 electron. A positive imbalance makes Vzz more positive, but uneven p orbitals, which aren't counted, often outweigh it.", "The isomer shift is against a source in Pt, from the density at the nucleus by a straight line that is fitted to the measured shifts of 12 sites. It misses those by nearly a fifth of their range, so the shift isn't given as a value.", "The remaining notes are on the crystal's structure and ground state.", "The crystal's relaxation began in space group C2/m with 7 atoms in the primitive cell, and ended within 0.03 Å of the higher symmetry of space group R-3m."]}, "run_times": {"this_property": ["r²SCAN single point with electric field gradients (7 atoms, 2,888 k-points): 68 s on 16 vCPUs (Intel Xeon).", "r²SCAN single point with electric field gradients on a coarser k-mesh as a check (7 atoms, 1,350 k-points): 78 s on 4 vCPUs (Intel Xeon).", "r²SCAN single point (7 atoms, 720 k-points): 15 s on 16 vCPUs (AMD EPYC).", "Together these used 27 vCPU-minutes."]}}